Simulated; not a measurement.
{"material": "amorphous SiO₂/largely crystalline HfO₂ with an oxide layer of 75% Tm and 25% C", "family": "dipole layers between amorphous silica and largely crystalline hafnia", "design": {"dopant": "Tm", "codopant": "C", "share": 25}, "added_cations_1e14_per_cm2": {"C": 1.81, "Tm": 5.44}, "method": "Learned potentials made this structure. NEP89 quenched the two films, and PET-MAD relaxed them, and then, with every mass set to 25 u, melted the middle of the stack at 5000 K, held it at 3200 K for 4.5 ps, cooled it to 1400 K in 9 ps and then to 100 K, and relaxed it. r²SCAN in our DFT code at 500 eV (PAW, Γ point, dipole correction) then relaxed it for up to 12 steps, towards 0.12 eV/Å. Atoms tagged 0 stayed where the potentials put them, and those tagged 2 moved as one body. The undoped stacks' and crystalline oxides' values were calculated beforehand in our DFT code, with the same PAW files. A threshold shift is the vacuum step of a blank, which is the same stack with a layer of HfO₂, less this stack's. The learned potential is poor for open 4f shells, so it melted Lu in place of Tm, and only the DFT relaxation tells the two apart. There Tm is trivalent, with its 4f electrons held in the core, so their levels are left out of the gap. In trials with C alone, no chain of bonds joined the silica to the hafnia in 12 of 16 cells. The shift of such a cell is that of two separate faces with the oxide between them, and not of a bonded gate stack. About half of the carbon was free CO₂.", "check_against_measurements": "This method missed its check: for six elements, differences between mean shifts were 0.32 V off, where 0.25 was allowed and predicting no change gives 0.44. That supports a large change's direction, and not its size. The other quantities are unchecked. No measured shift was compared for C. No measured shift was compared for Tm.", "limits": "There is no silicon channel, gate metal or fixed charge, and the layer was put at the interface by hand. The potentials have no explicit long-range electrostatics. PET-MAD's energies favour large dipoles more than r²SCAN's do, so it probably exaggerates differences between layers. The slab's free faces can set its gap. The melt's height is fixed by an assumed volume for each oxide, which the added thickness mostly repeats.", "note": "This is one small glass. Its step scatters from glass to glass by 0.6 to 1.2 V, depending on the layer, so only the mean of many is a prediction. A state's shares are as our DFT code divides it among the atoms, and another division would give other shares.", "caution": "Some of these results are doubtful; see the notes after them.", "zero_of_the_shifts": "The blank only adds HfO₂ to HfO₂, which should shift nothing, yet its vacuum step lies 0.26 ± 0.05 V from that of the stack with no layer, for an unknown cause. So the zero of these shifts is unsure by about that much, and those from the blank were mostly more negative than the measured ones.", "threshold_shift_of_all_cells_V": {"mean": -0.318, "standard_error": 0.092, "cells": 124, "mean_from_the_stack_with_no_layer": -0.047}, "r2SCAN": {"vacuum_step_hafnia_less_silica_eV": -2.166, "slab_gap_eV": 2.78, "highest_filled_state_shares": {"O": 0.96, "Si": 0.01, "Hf": 0.0, "Tm": 0.01, "C": 0.03}, "lowest_empty_state_shares": {"O": 0.39, "Si": 0.0, "Hf": 0.6, "Tm": 0.0, "C": 0.0}, "threshold_shift_V": 0.476, "largest_force_left_eV_per_angstrom": 1.204, "dopants": {"C": {"effective_coordination_number": 2.84, "oxygen_bond_angstrom": 1.271, "share_of_its_oxygens_on_Si": 0.17, "share_of_its_oxygens_on_Hf": 0.33}, "Tm": {"effective_coordination_number": 5.2, "oxygen_bond_angstrom": 2.192, "share_of_its_oxygens_on_Si": 0.25, "share_of_its_oxygens_on_Hf": 0.75}}, "Si_O_Si_bridges": 44, "oxygens_on_one_Si": 8, "O_O_bonds": 0}, "structure_from_the_learned_potentials": {"cell_angstrom": [10.5, 10.5, 29.0], "elements": "O O O O O O O O O Si O O Si Si O Si Si Si O O O O O O O Si O O O O O Si O O O O O O O O O O Si Si Si O Si O O O Si O O O Si Si O O Si Si Si O Si O Si Si O O Si O Si Si O Hf O O O O O O O Hf Hf O O O Hf Hf O Hf O O O Hf Hf O Hf O O O Hf O O O O O O Hf O O O O Hf O O Hf O Hf Hf O O O O Hf O Hf O O O O O Hf O Hf Hf O Hf Hf O Hf O Hf O O Tm O O O O Tm O Tm O Tm Tm O C C O O O O O O Tm", "tags": "100100010010101110101101110110001101111000110010000000101110111110110000222121121221112121122211111112121211212221111122122112111222221221222122111111111111111111111", "positions_angstrom": [[0.191, 2.097, 9.554], [7.977, 2.748, 6.755], [0.426, 9.484, 7.337], [1.162, 8.051, 11.092], [2.584, 2.646, 5.628], [4.185, 0.449, 6.089], [9.515, 9.741, 5.151], [1.919, 5.892, 9.905], [2.039, 4.202, 7.654], [7.746, 1.691, 7.951], [0.047, 10.108, 12.196], [6.371, 1.012, 7.494], [2.521, 1.027, 9.364], [0.568, 9.525, 5.711], [5.993, 9.589, 15.061], [5.275, 5.051, 9.47], [2.01, 6.696, 11.357], [9.56, 9.828, 8.125], [6.51, 10.453, 10.175], [1.297, 8.131, 5.214], [8.206, 6.12, 10.196], [4.108, 0.717, 9.514], [8.597, 4.931, 5.514], [6.367, 7.486, 12.212], [7.572, 2.19, 9.489], [3.981, 2.671, 14.437], [0.085, 3.268, 6.126], [6.766, 4.835, 12.095], [5.68, 6.404, 10.229], [8.351, 9.051, 7.37], [9.152, 0.88, 7.955], [5.559, 10.349, 6.747], [2.389, 3.074, 14.481], [2.29, 2.415, 10.233], [2.138, 6.81, 7.389], [1.728, 10.328, 10.081], [9.797, 9.403, 9.679], [4.34, 1.091, 14.314], [4.727, 3.534, 13.278], [9.245, 4.48, 8.098], [2.243, 1.184, 7.78], [7.773, 6.522, 7.465], [6.91, 6.242, 11.246], [4.804, 8.077, 11.826], [9.147, 3.828, 6.589], [1.614, 5.299, 5.331], [4.552, 9.959, 14.349], [8.038, 7.598, 5.128], [1.598, 0.23, 5.378], [6.657, 4.666, 8.724], [1.607, 3.85, 6.136], [4.051, 5.562, 8.648], [10.165, 6.702, 6.494], [6.602, 9.758, 5.607], [7.207, 1.284, 10.788], [1.216, 6.734, 6.054], [10.249, 2.055, 13.311], [4.623, 9.311, 12.877], [5.118, 9.954, 9.493], [2.69, 1.112, 6.211], [5.654, 3.623, 11.942], [3.556, 7.038, 11.902], [0.534, 9.484, 10.764], [4.6, 8.753, 10.388], [9.515, 0.659, 12.895], [8.066, 5.465, 8.645], [4.837, 3.944, 10.575], [8.41, 0.846, 11.736], [8.619, 6.443, 6.092], [5.19, 9.317, 7.979], [2.451, 5.576, 8.402], [8.099, 9.102, 5.758], [5.594, 3.866, 22.055], [4.125, 7.367, 23.442], [2.829, 2.12, 23.817], [2.676, 4.037, 18.473], [5.271, 9.117, 23.868], [4.135, 6.368, 19.669], [4.353, 3.301, 15.921], [8.124, 3.868, 21.865], [2.428, 5.777, 15.905], [6.711, 5.617, 22.345], [1.46, 2.12, 22.342], [1.518, 2.124, 20.227], [6.991, 5.68, 20.271], [4.721, 7.654, 17.128], [1.462, 9.119, 22.34], [2.502, 7.768, 16.142], [0.022, 2.117, 23.869], [5.635, 0.454, 19.405], [4.173, 1.724, 19.843], [2.83, 9.122, 23.815], [2.828, 5.623, 23.816], [4.124, 0.367, 23.445], [7.808, 3.84, 19.553], [7.104, 1.777, 20.099], [2.338, 7.3, 19.799], [7.119, 7.323, 18.251], [2.022, 7.876, 18.015], [5.91, 3.793, 18.665], [5.336, 7.793, 19.006], [2.875, 7.369, 21.857], [9.711, 7.033, 17.915], [5.269, 5.616, 23.867], [7.279, 5.627, 15.818], [8.079, 5.62, 23.821], [9.551, 2.454, 19.668], [2.328, 3.965, 16.496], [0.344, 3.869, 22.055], [4.113, 9.504, 19.346], [0.346, 7.369, 22.054], [0.023, 9.118, 23.868], [9.375, 7.368, 23.447], [1.643, 9.168, 20.317], [9.371, 9.046, 19.553], [7.401, 0.214, 16.044], [0.676, 8.47, 15.9], [8.56, 7.056, 19.657], [4.123, 3.866, 23.445], [8.125, 0.368, 21.863], [0.916, 0.032, 18.153], [8.081, 2.12, 23.822], [8.126, 7.367, 21.863], [0.623, 3.858, 19.386], [1.432, 5.603, 20.244], [6.712, 2.119, 22.347], [6.612, 9.246, 20.139], [8.764, 0.397, 17.724], [0.448, 3.929, 17.393], [2.874, 0.369, 21.859], [5.596, 0.369, 22.055], [9.377, 0.367, 23.446], [0.346, 0.368, 22.051], [1.46, 5.62, 22.341], [2.536, 0.433, 19.688], [5.271, 2.117, 23.872], [6.712, 9.118, 22.345], [9.954, 8.94, 17.37], [5.598, 7.367, 22.054], [9.374, 3.868, 23.449], [8.08, 9.121, 23.82], [8.867, 0.564, 19.725], [2.872, 3.869, 21.861], [0.022, 5.619, 23.87], [6.578, 7.568, 16.081], [1.387, 5.877, 12.562], [6.271, 2.153, 11.783], [8.294, 3.89, 17.626], [8.279, 8.829, 16.268], [9.606, 2.29, 15.324], [8.857, 0.316, 14.377], [6.412, 3.804, 16.561], [3.38, 9.243, 15.165], [4.194, 3.974, 19.854], [0.872, 4.007, 13.161], [6.042, 0.419, 17.539], [1.401, 0.915, 17.302], [0.94, 2.714, 10.292], [0.634, 3.601, 11.132], [7.463, 2.191, 15.645], [2.543, 1.368, 17.639], [9.443, 5.161, 19.691], [10.121, 4.29, 14.895], [0.782, 1.286, 16.285], [9.344, 5.36, 16.553]]}, "structure_after_r2SCAN": {"cell_angstrom": [10.5, 10.5, 29.0], "elements": "O O O O O O O O O Si O O Si Si O Si Si Si O O O O O O O Si O O O O O Si O O O O O O O O O O Si Si Si O Si O O O Si O O O Si Si O O Si Si Si O Si O Si Si O O Si O Si Si O Hf O O O O O O O Hf Hf O O O Hf Hf O Hf O O O Hf Hf O Hf O O O Hf O O O O O O Hf O O O O Hf O O Hf O Hf Hf O O O O Hf O Hf O O O O O Hf O Hf Hf O Hf Hf O Hf O Hf O O Tm O O O O Tm O Tm O Tm Tm O C C O O O O O O Tm", "tags": "100100010010101110101101110110001101111000110010000000101110111110110000222121121221112121122211111112121211212221111122122112111222221221222122111111111111111111111", "positions_angstrom": [[0.149, 1.663, 9.742], [7.977, 2.748, 6.755], [0.426, 9.484, 7.337], [1.132, 7.969, 11.118], [2.584, 2.646, 5.628], [4.185, 0.449, 6.089], [9.515, 9.741, 5.151], [1.88, 5.844, 9.879], [2.039, 4.202, 7.654], [7.746, 1.691, 7.951], [0.237, 10.166, 12.083], [6.371, 1.012, 7.494], [2.546, 0.922, 9.345], [0.568, 9.525, 5.711], [5.912, 9.494, 14.841], [5.264, 5.009, 9.461], [1.968, 6.61, 11.333], [9.56, 9.828, 8.125], [6.546, 10.35, 10.125], [1.297, 8.131, 5.214], [8.232, 6.107, 10.194], [4.14, 0.668, 9.556], [8.597, 4.931, 5.514], [6.399, 7.275, 12.333], [7.571, 2.166, 9.492], [4.008, 2.461, 14.136], [0.085, 3.268, 6.126], [6.912, 4.654, 12.013], [5.677, 6.308, 10.346], [8.351, 9.051, 7.37], [9.152, 0.88, 7.955], [5.559, 10.349, 6.747], [2.438, 2.826, 14.034], [2.209, 2.275, 10.255], [2.138, 6.81, 7.389], [1.869, 10.093, 9.939], [9.824, 9.348, 9.656], [4.344, 0.912, 13.898], [4.894, 3.473, 13.217], [9.245, 4.48, 8.098], [2.243, 1.184, 7.78], [7.773, 6.522, 7.465], [6.987, 6.11, 11.276], [4.831, 7.827, 11.683], [9.147, 3.828, 6.589], [1.614, 5.299, 5.331], [4.472, 9.804, 14.111], [8.038, 7.598, 5.128], [1.598, 0.23, 5.378], [6.657, 4.666, 8.724], [1.607, 3.85, 6.136], [4.051, 5.562, 8.648], [10.165, 6.702, 6.494], [6.602, 9.758, 5.607], [7.259, 1.165, 10.733], [1.216, 6.734, 6.054], [10.11, 2.027, 13.271], [4.601, 9.057, 12.711], [5.128, 9.889, 9.493], [2.69, 1.112, 6.211], [5.76, 3.486, 11.848], [3.546, 6.85, 11.83], [0.603, 9.419, 10.685], [4.678, 8.592, 10.291], [9.591, 0.584, 12.771], [8.066, 5.465, 8.645], [4.884, 3.847, 10.53], [8.456, 0.66, 11.633], [8.619, 6.443, 6.092], [5.19, 9.317, 7.979], [2.451, 5.576, 8.402], [8.099, 9.102, 5.758], [5.692, 3.552, 21.488], [4.223, 7.052, 22.876], [2.927, 1.806, 23.251], [2.613, 3.805, 18.041], [5.369, 8.802, 23.301], [4.222, 6.103, 19.022], [4.304, 2.965, 15.661], [8.222, 3.554, 21.298], [2.455, 5.374, 15.479], [6.809, 5.302, 21.779], [1.558, 1.805, 21.776], [1.529, 1.751, 19.67], [7.094, 5.376, 19.738], [4.88, 7.193, 16.264], [1.559, 8.804, 21.773], [2.508, 7.374, 15.479], [0.12, 1.802, 23.302], [5.627, 0.04, 19.224], [4.176, 1.414, 19.269], [2.928, 8.807, 23.248], [2.926, 5.308, 23.25], [4.222, 0.052, 22.878], [7.823, 3.58, 18.962], [7.038, 1.584, 19.633], [2.386, 6.985, 19.204], [7.183, 6.972, 17.626], [2.339, 7.512, 17.382], [5.965, 3.624, 18.068], [5.323, 7.484, 18.151], [2.972, 7.054, 21.291], [9.93, 6.954, 17.564], [5.367, 5.302, 23.301], [7.534, 5.355, 15.302], [8.177, 5.305, 23.255], [9.51, 2.171, 19.188], [2.25, 3.574, 16.066], [0.442, 3.555, 21.489], [4.161, 9.213, 18.638], [0.443, 7.054, 21.488], [0.121, 8.804, 23.301], [9.473, 7.054, 22.881], [1.716, 8.85, 19.719], [9.26, 8.969, 18.873], [7.494, -0.028, 15.568], [0.65, 7.93, 15.299], [8.526, 6.919, 19.077], [4.221, 3.551, 22.879], [8.223, 0.054, 21.296], [1.254, -0.447, 17.372], [8.179, 1.806, 23.256], [8.224, 7.053, 21.297], [0.653, 3.503, 18.942], [1.426, 5.331, 19.705], [6.81, 1.804, 21.781], [6.609, 8.741, 19.662], [9.229, 0.398, 16.887], [0.42, 3.147, 17.014], [2.972, 0.054, 21.292], [5.694, 0.054, 21.489], [9.475, 0.052, 22.88], [0.444, 0.054, 21.485], [1.558, 5.305, 21.775], [2.552, 0.133, 19.026], [5.369, 1.803, 23.306], [6.81, 8.803, 21.778], [10.06, 8.746, 16.701], [5.696, 7.053, 21.488], [9.472, 3.553, 22.882], [8.178, 8.806, 23.254], [8.697, 0.376, 18.878], [2.97, 3.554, 21.294], [0.12, 5.304, 23.303], [6.719, 7.263, 15.178], [1.368, 5.778, 12.536], [6.317, 2.0, 11.744], [8.32, 3.378, 16.982], [8.299, 8.527, 15.79], [9.617, 2.112, 15.463], [8.993, 0.008, 14.183], [6.427, 3.609, 15.948], [3.276, 9.168, 14.942], [4.259, 3.686, 19.269], [0.823, 3.827, 12.962], [6.748, 0.048, 17.596], [1.637, 0.541, 16.58], [0.849, 2.511, 10.28], [0.479, 3.573, 10.871], [7.339, 1.891, 15.118], [2.632, 1.195, 17.029], [9.436, 4.895, 18.803], [10.392, 4.107, 14.852], [1.007, 0.844, 15.559], [9.423, 5.147, 16.389]]}, "notes_on_the_results": {"known_limit": "Where our DFT code holds a lanthanide's 4f shell in the core, it uses pslibrary's PAW files with an added f projector. That projector was set by agreement with VASP, so a repeat in VASP isn't wholly independent. "}, "run_times": ["melt and quench of 2 cells with the learned potential PET-MAD, 64 runs (165 atoms): 2,733 to 6,020 s each on 4 vCPUs (AMD EPYC).", "r²SCAN relaxation in our DFT code, 126 runs (165 atoms): 150 to 1,183 s each on 16 vCPUs (AMD EPYC, Intel Xeon).", "HSE06 single point in our DFT code, 4 runs (165 atoms): 540 to 1,807 s each on 16 vCPUs (AMD EPYC, Intel Xeon)."]}